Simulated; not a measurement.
{"formula": "DyZnPO", "space_group": "R-3m", "property": "Bader charges", "method": {"name": "r²SCAN, with Bader's analysis of the density", "program": "our DFT code", "known_error": "In our tests on ten compounds of lanthanides with 4f in the core, our DFT code's charge on the lanthanide was 0.03 to 0.08 e higher than VASP's, and no other element's differed by more."}, "notes": ["A Bader charge is not an oxidation state: in a salt it's usually smaller, and in an alloy it also counts how the atoms share the space.", "Our own script averages the atoms' charges, and gives any maximum of the density on a bond between two like atoms of a non-metal or metalloid to those atoms.", "The remaining notes are on the crystal's structure and ground state.", "Dy is calculated as trivalent, with its 4f electrons held in the core, so their moment and levels are left out. Its PAW file is pslibrary's, regenerated with an added f projector that was set by agreement with VASP.", "The gap in r²SCAN is typically 20 to 30% too narrow, by our tests."], "caution": "The crystal's structure or ground state is in some doubt; see the notes after the results.", "values": {"mean_charges_e": {"Dy": 2.07, "Zn": 0.65, "P": -1.31, "O": -1.42}, "mean_basin_volumes_Å3": {"Dy": 14.5, "Zn": 12.9, "P": 23.8, "O": 14.1}}, "structure": {"cell": {"a": 3.869, "c": 30.236}, "sites": [["Dy", "6c", 0, 0, 0.1203], ["Zn", "6c", 0, 0, 0.3037], ["P", "6c", 0, 0, 0.3879], ["O", "6c", 0, 0, 0.1945]], "relaxed_in": "r²SCAN", "starting_structure": "a calculated one from the Materials Project"}, "ground_state": {"method": "r²SCAN", "program": "our DFT code", "energy_above_hull_meV_per_atom": 0, "magnetic_order_without_4f_moments": "none"}, "notes_on_the_results": {"notes": ["The remaining notes are on the crystal's structure and ground state.", "Learned potentials relaxed some other structures of this formula and put them higher, and DFT didn't calculate them, so one may still be lower."]}, "run_times": {"this_property": ["Our DFT code, r²SCAN single point with Bader charges (8 atoms, 432 k-points): 14 s on 4 vCPUs (AMD EPYC)."]}}